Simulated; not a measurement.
{"material": "amorphous B₅₂H₂₃N₁₅Si₁₀ at 2.345 g/cm³", "nominal_atomic_percent": {"B": 52.0, "H": 23.0, "N": 15.0, "Si": 10.0}, "how_its_cells_were_made": "Learned potentials (NEPs) cooled 6 melts of about 120 atoms (starting temperature 3000 to 3300 K) at 6.6 to 7.3 K/ps, at the stated density. Of several coolings of each, the amorphous one of lowest energy was annealed by the learned potential PET-MAD. The amorphous ones were 6 from NEP89. VASP, in r²SCAN+rVV10 without spin, then relaxed each glass's atoms at 0 K. Springs hindered gas molecules from forming while it was hot. The density is an input. So fast a quench leaves far more dangling bonds than a real film has, and the composition may really crystallise or unmix.", "cell": "Number 4 of 6. One cell's values scatter about the glass's.", "atoms_in_the_cell": {"B": 61, "H": 27, "N": 18, "Si": 12}, "structure": {"method": "A learned potential's quench, last relaxed in r²SCAN+rVV10 by our DFT code.", "cubic_cell_side_angstrom": 9.667, "positions_angstrom": {"B": [[3.84, 0.63, 4.18], [7.53, 1.49, 3.83], [1.99, 2.02, 7.34], [2.59, 4.2, 5.51], [5.43, 6.33, 7.53], [8.34, 5.4, 0.48], [4.08, 9.4, 6.32], [0.1, 6.54, 2.77], [8.61, 8.15, 9.41], [4.21, 6.07, 8.8], [2.03, 6.64, 6.81], [2.6, 6.01, 8.27], [1.69, 7.92, 0.52], [7.68, 6.96, 0.41], [0.29, 9.5, 4.02], [4.25, 3.87, 5.77], [9.22, 2.32, 4.92], [2.05, 2.13, 0.22], [0.53, 7.98, 8.81], [3.51, 4.44, 8.53], [0.33, 5.22, 0.16], [9.34, 5.21, 1.83], [5.76, 0.26, 6.33], [0.45, 8.72, 5.56], [7.21, 4.45, 2.79], [1.29, 6.2, 1.44], [0.4, 6.08, 4.45], [9.11, 7.39, 5.75], [3.68, 7.98, 1.96], [8.8, 1.91, 6.54], [0.79, 1.63, 6.15], [5.54, 4.83, 6.63], [4.74, 4.08, 2.85], [5.55, 8.79, 5.03], [6.41, 2.11, 2.75], [2.28, 3.44, 2.35], [3.75, 7.13, 7.35], [0.94, 1.44, 4.42], [3.19, 6.85, 5.53], [8.5, 8.05, 1.55], [4.58, 3.55, 7.44], [7.72, 0.4, 6.47], [1.87, 4.9, 6.97], [1.88, 5.77, 5.33], [7.06, 0.15, 4.92], [0.24, 8.87, 0.64], [8.5, 3.33, 7.61], [5.25, 4.81, 8.36], [0.63, 7.92, 2.03], [8.13, 9.58, 3.48], [7.47, 1.9, 5.47], [2.96, 3.43, 6.98], [8.51, 8.86, 5.09], [1.38, 6.45, 9.35], [8.07, 6.33, 1.94], [3.7, 5.37, 4.79], [0.75, 7.78, 6.96], [9.22, 1.27, 3.41], [9.06, 6.47, 8.94], [4.86, 6.48, 5.89], [1.68, 0.2, 5.36]], "H": [[1.76, 4.19, 3.11], [6.02, 4.38, 9.23], [5.38, 1.37, 6.07], [4.72, 3.09, 5.02], [6.52, 7.06, 0.2], [2.72, 1.12, 7.6], [7.81, 4.57, 5.04], [2.32, 5.79, 1.85], [4.98, 9.29, 4.06], [9.02, 6.22, 5.21], [0.97, 8.73, 3.04], [6.71, 1.7, 8.59], [0.31, 0.38, 0.79], [7.87, 8.9, 8.82], [6.38, 7.03, 7.7], [2.56, 8.81, 7.51], [1.83, 1.99, 3.88], [4.64, 1.5, 4.28], [8.75, 6.08, 7.87], [4.38, 6.45, 0.23], [3.14, 7.78, 4.82], [2.33, 0.17, 2.73], [8.26, 7.25, 6.57], [3.15, 3.94, 9.55], [5.09, 2.52, 7.74], [2.05, 3.4, 4.86], [2.96, 7.52, 2.78]], "N": [[5.57, 9.26, 9.53], [3.13, 0.22, 5.4], [4.44, 5.36, 3.48], [3.7, 3.23, 2.33], [3.07, 8.36, 0.7], [8.46, 2.32, 0.53], [3.27, 0.49, 2.86], [6.12, 3.55, 2.74], [8.77, 4.02, 2.66], [1.45, 2.69, 1.46], [7.63, 8.99, 2.23], [3.27, 1.34, 0.22], [5.11, 7.92, 2.2], [5.63, 1.21, 1.95], [1.25, 2.4, 8.69], [7.03, 5.87, 2.85], [3.58, 8.71, 7.61], [5.67, 7.33, 4.94]], "Si": [[9.43, 2.49, 1.93], [6.36, 0.33, 8.19], [3.98, 1.61, 1.79], [9.28, 4.23, 4.39], [7.8, 3.71, 9.36], [5.57, 6.67, 3.34], [9.25, 1.75, 8.75], [6.06, 9.22, 1.59], [9.48, 0.06, 7.3], [7.12, 3.73, 6.23], [3.86, 9.42, 9.3], [0.59, 4.08, 8.22]]}}, "density": {"method": "It's an input.", "g_per_cm3": 2.34}, "pressure": {"method": "The static pressure at that density, in r²SCAN+rVV10 by our DFT code.", "known_error": "It was within 1.5 GPa of VASP's in 19 films. It depends on the quench, and isn't a prediction of a deposited film's stress.", "gpa": 6.3}, "thermal_conductivity": {"method": "Calculated by the harmonic theory of Allen and Feldman, in r²SCAN+rVV10 without spin, by our plane-wave PAW DFT code. That relaxed the cell's atoms again at its volume, to 0.003 eV/Å, and found its force constants by perturbation theory, at 500 eV and the k-point (¼, ¼, ¼). They were interpolated to 4×4×4 wavevectors, with the long-ranged forces of the Born charges. A mode's diffusivity sums its couplings to the others by the heat flux, and we gave that sum's delta function a Gaussian's standard deviation of 2.1 meV, which is four spacings of the lower half of the modes. The modes have Bose–Einstein statistics, and the structure is frozen at every temperature. Anharmonicity, the long free paths of sound waves, any electrons' heat and a film's interfaces are left out.", "known_error": "It failed its check, and can read far too low. For 17 films of silicon nitride, silicon and carbon at room temperature, it gave a median 0.7 of the measured value, and 0.4 to 1.0 for eight in ten. It told them apart no better than one constant does. Hydrogenated silicon came out at a third of the measured value, and a bulk diamond-like carbon at under a tenth. Three carbon films read 0.8 to 1.5 at room temperature, and 0.4 to 0.9 at 100 K.", "cautions": ["Some of these results are doubtful; see the notes after them."], "at_300_k_w_per_m_k": 1.09, "along_x_y_and_z_at_300_k_w_per_m_k": [1.15, 0.995, 1.12], "by_temperature_w_per_m_k": {"100 K": 0.395, "150 K": 0.63, "200 K": 0.821, "250 K": 0.971, "300 K": 1.09, "400 K": 1.24, "500 K": 1.34, "600 K": 1.4}, "notes_on_the_results": {"cautions": ["In this cell, halving or doubling the Gaussian changes the value at 100 K by 20%."]}}, "dielectric_response": {"method": "Perturbation theory in r²SCAN+rVV10 by our DFT code, on a shifted 2×2×2 mesh, with the ions' part from the harmonic modes at Γ. One soft mode can dominate that part in a cell.", "known_error": "These weren't checked against measurements, and defect levels in a quenched cell's gap can inflate them. In 16 cells the electronic constant was a median 7% above that of a method in VASP, and the static one 11%.", "electronic_dielectric_constant": 8.35, "static_dielectric_constant": 12.2, "mean_born_charges_e": {"B": 0.32, "H": -0.28, "N": -2.65, "Si": 3.01}}, "run_times": ["r²SCAN+rVV10 relaxation, perturbation theory with a field and Allen–Feldman sums in our DFT code (118 atoms): 547 s on 16 vCPUs (AMD EPYC)."]}